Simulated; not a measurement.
{"material": "amorphous Ti₀.₉Be₀.₁O₁.₉ on GaN", "family": "amorphous insulators on GaN and silicon carbide", "design": {"channel": "GaN", "host": "Ti", "guest": "Be", "share": 0.1, "nitrogen": 0}, "what": "one periodic stack of amorphous Ti₀.₉Be₀.₁O₁.₉ and GaN(0001), with two interfaces", "formula": "Be4Ga120Ti35H18N120O83", "method": "Quenched from the melt with the learned potential PET-MAD, and partly relaxed in r²SCAN with the channel's inner planes held. The barriers use this stack's line-up, HSE06 edges for the channel, and dielectric-dependent PBE0 edges for the vibrating glass. The channel is two mirrored halves, whose backs are capped with hydrogen and face each other across a gap.", "check_against_measurements": {"summary": "Barriers for holes were compared with 18 photoemission values from three groups, mostly of simple oxides on GaN. A change of insulator within one group's values was 0.63 eV off, against 1.03 eV for predicting no change, but among the metal oxides alone it was hardly better than predicting no change. Barriers for electrons failed the same check (1.6 eV off, no better than no change), and oxynitrides, the interface's own dipole and the other properties are unchecked.", "properties": {"barrier for holes": {"bar": "missed, with an error in a change of 0.63 eV, where 0.5 was allowed and predicting no change gives 1.03", "least_change_taken_as_resolved": "0.65 eV"}}, "failed": {"barrier for electrons": "an error in a change of 1.63 eV, against a bar of 0.50 and 1.60 for predicting no change"}}, "known_limit": "Against 12 measured cases on GaN and SiC, ten of this method's conduction edges were within about 0.8 eV, as often high as low. MgO's was about 3 eV too low, and that of an oxide of Al and Ti 1.5 eV too high. So a change in the barrier for electrons between insulators was no better than predicting none.", "caveats": ["By our own rule, a cell is partly crystallised if its cations' strongest Bragg peak is over half a perfect crystal's. Glassy ones have 0.15 to 0.4 of it, and some lie between.", "The hybrid's gaps of these glasses can miss those of real films by about 2 eV either way. Silica's is 9.9 eV against a measured 8.9 (Afanas'ev and Stesmans, 2000), and MgO's barriers on GaN are 2.3 eV for holes and 0.1 for electrons, against a measured 1.2 and 2.8 (Supardan and colleagues, 2019)."], "against_photoemission": "This very pair wasn't compared. In the check's TiO₂ on GaN, the insulator's conduction edge over the channel's valence edge is 0.53 eV above one group's measured value, and the barrier for holes is 0.34 eV above one group's measured value. This design may miss by another amount.", "quench_ps": 14.4, "partly_crystallised": false, "strongest_bragg_peak_of_the_cations": 0.315, "barriers_ev": {"electrons": 0.354, "holes": 1.235}, "r2scan_gap_at_one_k_point_ev": 2.125, "largest_force_left_ev_angstrom": 0.122, "structure_from_learned_potential": {"lattice_angstrom": [[9.567, 5.524, 0.0], [-9.567, 5.524, 0.0], [0.0, 0.0, 45.842]], "sites_fractional": [["Ga", 0.9954, 0.4975, 0.611], ["Ga", 0.1616, 0.8284, 0.6123], ["Ga", 0.9939, 0.9947, 0.6097], ["Ga", 0.1631, 0.3272, 0.6136], ["Ga", 0.3294, 0.666, 0.6109], ["Ga", 0.3277, 0.1662, 0.6149], ["Ga", 0.499, 0.4958, 0.6112], ["Ga", 0.6606, 0.828, 0.6118], ["Ga", 0.498, 0.9983, 0.6108], ["Ga", 0.6597, 0.3257, 0.6134], ["Ga", 0.8299, 0.6623, 0.6115], ["Ga", 0.8263, 0.1616, 0.611], ["N", 0.161, 0.6635, 0.5974], ["N", 0.3288, 0.9988, 0.5999], ["N", 0.1632, 0.1639, 0.5981], ["N", 0.3296, 0.4961, 0.5994], ["N", 0.4969, 0.8318, 0.5966], ["N", 0.4944, 0.3257, 0.5979], ["N", 0.6647, 0.6637, 0.598], ["N", 0.8269, 0.9956, 0.5979], ["N", 0.6626, 0.1643, 0.5971], ["N", 0.8258, 0.4921, 0.5983], ["N", 0.9959, 0.8279, 0.597], ["N", 0.9983, 0.3301, 0.5986], ["Ga", 0.166, 0.6667, 0.5552], ["Ga", 0.3326, 0.0005, 0.5563], ["Ga", 0.1673, 0.167, 0.5557], ["Ga", 0.3327, 0.4992, 0.556], ["Ga", 0.5, 0.8335, 0.5549], ["Ga", 0.4993, 0.3314, 0.5558], ["Ga", 0.6667, 0.6665, 0.5554], ["Ga", 0.8321, 0.9993, 0.5553], ["Ga", 0.6662, 0.1669, 0.5551], ["Ga", 0.8318, 0.4984, 0.5556], ["Ga", 0.9996, 0.8322, 0.555], ["Ga", 0.0004, 0.333, 0.5557], ["N", 0.0, 0.5, 0.5414], ["N", 0.1667, 0.8333, 0.5414], ["N", 0.0, 0.0, 0.5414], ["N", 0.1667, 0.3333, 0.5414], ["N", 0.3333, 0.6667, 0.5414], ["N", 0.3333, 0.1667, 0.5414], ["N", 0.5, 0.5, 0.5414], ["N", 0.6667, 0.8333, 0.5414], ["N", 0.5, 0.0, 0.5414], ["N", 0.6667, 0.3333, 0.5414], ["N", 0.8333, 0.6667, 0.5414], ["N", 0.8333, 0.1667, 0.5414], ["Ga", 0.0, 0.5, 0.4987], ["Ga", 0.1667, 0.8333, 0.4987], ["Ga", 0.0, 0.0, 0.4987], ["Ga", 0.1667, 0.3333, 0.4987], ["Ga", 0.3333, 0.6667, 0.4987], ["Ga", 0.3333, 0.1667, 0.4987], ["Ga", 0.5, 0.5, 0.4987], ["Ga", 0.6667, 0.8333, 0.4987], ["Ga", 0.5, 0.0, 0.4987], ["Ga", 0.6667, 0.3333, 0.4987], ["Ga", 0.8333, 0.6667, 0.4987], ["Ga", 0.8333, 0.1667, 0.4987], ["N", 0.1667, 0.6667, 0.4848], ["N", 0.3333, 1.0, 0.4848], ["N", 0.1667, 0.1667, 0.4848], ["N", 0.3333, 0.5, 0.4848], ["N", 0.5, 0.8333, 0.4848], ["N", 0.5, 0.3333, 0.4848], ["N", 0.6667, 0.6667, 0.4848], ["N", 0.8333, 1.0, 0.4848], ["N", 0.6667, 0.1667, 0.4848], ["N", 0.8333, 0.5, 0.4848], ["N", 0.0, 0.8333, 0.4848], ["N", 1.0, 0.3333, 0.4848], ["Ga", 0.1667, 0.6667, 0.4421], ["Ga", 0.3333, 1.0, 0.4421], ["Ga", 0.1667, 0.1667, 0.4421], ["Ga", 0.3333, 0.5, 0.4421], ["Ga", 0.5, 0.8333, 0.4421], ["Ga", 0.5, 0.3333, 0.4421], ["Ga", 0.6667, 0.6667, 0.4421], ["Ga", 0.8333, 1.0, 0.4421], ["Ga", 0.6667, 0.1667, 0.4421], ["Ga", 0.8333, 0.5, 0.4421], ["Ga", 0.0, 0.8333, 0.4421], ["Ga", 1.0, 0.3333, 0.4421], ["N", 0.0, 0.5, 0.4281], ["N", 0.1667, 0.8333, 0.4281], ["N", 0.0, 0.0, 0.4281], ["N", 0.1667, 0.3333, 0.4281], ["N", 0.3333, 0.6667, 0.4281], ["N", 0.3333, 0.1667, 0.4281], ["N", 0.5, 0.5, 0.4281], ["N", 0.6667, 0.8333, 0.4281], ["N", 0.5, 0.0, 0.4281], ["N", 0.6667, 0.3333, 0.4281], ["N", 0.8333, 0.6667, 0.4281], ["N", 0.8333, 0.1667, 0.4281], ["Ga", 0.0, 0.5, 0.3854], ["Ga", 0.1667, 0.8333, 0.3854], ["Ga", 0.0, 0.0, 0.3854], ["Ga", 0.1667, 0.3333, 0.3854], ["Ga", 0.3333, 0.6667, 0.3854], ["Ga", 0.3333, 0.1667, 0.3854], ["Ga", 0.5, 0.5, 0.3854], ["Ga", 0.6667, 0.8333, 0.3854], ["Ga", 0.5, 0.0, 0.3854], ["Ga", 0.6667, 0.3333, 0.3854], ["Ga", 0.8333, 0.6667, 0.3854], ["Ga", 0.8333, 0.1667, 0.3854], ["N", 0.1667, 0.6667, 0.3715], ["N", 0.3333, 1.0, 0.3715], ["N", 0.1667, 0.1667, 0.3715], ["N", 0.3333, 0.5, 0.3715], ["N", 0.5, 0.8333, 0.3715], ["N", 0.5, 0.3333, 0.3715], ["N", 0.6667, 0.6667, 0.3715], ["N", 0.8333, 1.0, 0.3715], ["N", 0.6667, 0.1667, 0.3715], ["N", 0.8333, 0.5, 0.3715], ["N", 0.0, 0.8333, 0.3715], ["N", 1.0, 0.3333, 0.3715], ["H", 0.3333, 1.0, 0.3492], ["H", 0.1667, 0.1667, 0.3492], ["H", 0.3333, 0.5, 0.3492], ["H", 0.5, 0.8333, 0.3492], ["H", 0.6667, 0.6667, 0.3492], ["H", 0.6667, 0.1667, 0.3492], ["H", 0.8333, 0.5, 0.3492], ["H", 0.0, 0.8333, 0.3492], ["H", 1.0, 0.3333, 0.3492], ["Ga", 0.9973, 0.4985, 0.9993], ["Ga", 0.1635, 0.8276, 1.0], ["Ga", 0.0011, 0.0046, 0.9991], ["Ga", 0.1682, 0.3362, 0.0012], ["Ga", 0.3339, 0.6659, 0.0015], ["Ga", 0.3317, 0.1663, 0.001], ["Ga", 0.5003, 0.5076, 0.9998], ["Ga", 0.6722, 0.836, 0.9997], ["Ga", 0.4965, 0.9952, 0.9989], ["Ga", 0.6618, 0.3271, 0.999], ["Ga", 0.8327, 0.6673, 0.0012], ["Ga", 0.8325, 0.165, 0.9999], ["N", 0.1635, 0.6618, 0.0147], ["N", 0.3303, 0.9972, 0.0136], ["N", 0.166, 0.1672, 0.0147], ["N", 0.3332, 0.5008, 0.0154], ["N", 0.5033, 0.8337, 0.0137], ["N", 0.5, 0.3366, 0.0126], ["N", 0.6693, 0.6694, 0.0148], ["N", 0.8356, 0.0022, 0.0143], ["N", 0.6635, 0.162, 0.0138], ["N", 0.8285, 0.4958, 0.0136], ["N", 0.0012, 0.8373, 0.0133], ["N", 0.9983, 0.3331, 0.0136], ["Ga", 0.166, 0.6656, 0.0568], ["Ga", 0.333, 0.9993, 0.0563], ["Ga", 0.1662, 0.1664, 0.0568], ["Ga", 0.3336, 0.5001, 0.0571], ["Ga", 0.5011, 0.8339, 0.0563], ["Ga", 0.5006, 0.3344, 0.056], ["Ga", 0.667, 0.6672, 0.0568], ["Ga", 0.8339, 0.0003, 0.0565], ["Ga", 0.6662, 0.1658, 0.0563], ["Ga", 0.8326, 0.4991, 0.0563], ["Ga", 0.0006, 0.8346, 0.0562], ["Ga", 0.9998, 0.3335, 0.0563], ["N", 0.0, 0.5, 0.0706], ["N", 0.1667, 0.8333, 0.0706], ["N", 0.0, 0.0, 0.0706], ["N", 0.1667, 0.3333, 0.0706], ["N", 0.3333, 0.6667, 0.0706], ["N", 0.3333, 0.1667, 0.0706], ["N", 0.5, 0.5, 0.0706], ["N", 0.6667, 0.8333, 0.0706], ["N", 0.5, 0.0, 0.0706], ["N", 0.6667, 0.3333, 0.0706], ["N", 0.8333, 0.6667, 0.0706], ["N", 0.8333, 0.1667, 0.0706], ["Ga", 0.0, 0.5, 0.1133], ["Ga", 0.1667, 0.8333, 0.1133], ["Ga", 0.0, 0.0, 0.1133], ["Ga", 0.1667, 0.3333, 0.1133], ["Ga", 0.3333, 0.6667, 0.1133], ["Ga", 0.3333, 0.1667, 0.1133], ["Ga", 0.5, 0.5, 0.1133], ["Ga", 0.6667, 0.8333, 0.1133], ["Ga", 0.5, 0.0, 0.1133], ["Ga", 0.6667, 0.3333, 0.1133], ["Ga", 0.8333, 0.6667, 0.1133], ["Ga", 0.8333, 0.1667, 0.1133], ["N", 0.1667, 0.6667, 0.1273], ["N", 0.3333, 1.0, 0.1273], ["N", 0.1667, 0.1667, 0.1273], ["N", 0.3333, 0.5, 0.1273], ["N", 0.5, 0.8333, 0.1273], ["N", 0.5, 0.3333, 0.1273], ["N", 0.6667, 0.6667, 0.1273], ["N", 0.8333, 1.0, 0.1273], ["N", 0.6667, 0.1667, 0.1273], ["N", 0.8333, 0.5, 0.1273], ["N", 0.0, 0.8333, 0.1273], ["N", 1.0, 0.3333, 0.1273], ["Ga", 0.1667, 0.6667, 0.17], ["Ga", 0.3333, 1.0, 0.17], ["Ga", 0.1667, 0.1667, 0.17], ["Ga", 0.3333, 0.5, 0.17], ["Ga", 0.5, 0.8333, 0.17], ["Ga", 0.5, 0.3333, 0.17], ["Ga", 0.6667, 0.6667, 0.17], ["Ga", 0.8333, 1.0, 0.17], ["Ga", 0.6667, 0.1667, 0.17], ["Ga", 0.8333, 0.5, 0.17], ["Ga", 0.0, 0.8333, 0.17], ["Ga", 1.0, 0.3333, 0.17], ["N", 0.0, 0.5, 0.1839], ["N", 0.1667, 0.8333, 0.1839], ["N", 0.0, 0.0, 0.1839], ["N", 0.1667, 0.3333, 0.1839], ["N", 0.3333, 0.6667, 0.1839], ["N", 0.3333, 0.1667, 0.1839], ["N", 0.5, 0.5, 0.1839], ["N", 0.6667, 0.8333, 0.1839], ["N", 0.5, 0.0, 0.1839], ["N", 0.6667, 0.3333, 0.1839], ["N", 0.8333, 0.6667, 0.1839], ["N", 0.8333, 0.1667, 0.1839], ["Ga", 0.0, 0.5, 0.2266], ["Ga", 0.1667, 0.8333, 0.2266], ["Ga", 0.0, 0.0, 0.2266], ["Ga", 0.1667, 0.3333, 0.2266], ["Ga", 0.3333, 0.6667, 0.2266], ["Ga", 0.3333, 0.1667, 0.2266], ["Ga", 0.5, 0.5, 0.2266], ["Ga", 0.6667, 0.8333, 0.2266], ["Ga", 0.5, 0.0, 0.2266], ["Ga", 0.6667, 0.3333, 0.2266], ["Ga", 0.8333, 0.6667, 0.2266], ["Ga", 0.8333, 0.1667, 0.2266], ["N", 0.1667, 0.6667, 0.2406], ["N", 0.3333, 1.0, 0.2406], ["N", 0.1667, 0.1667, 0.2406], ["N", 0.3333, 0.5, 0.2406], ["N", 0.5, 0.8333, 0.2406], ["N", 0.5, 0.3333, 0.2406], ["N", 0.6667, 0.6667, 0.2406], ["N", 0.8333, 1.0, 0.2406], ["N", 0.6667, 0.1667, 0.2406], ["N", 0.8333, 0.5, 0.2406], ["N", 0.0, 0.8333, 0.2406], ["N", 1.0, 0.3333, 0.2406], ["H", 0.3333, 1.0, 0.2628], ["H", 0.1667, 0.1667, 0.2628], ["H", 0.3333, 0.5, 0.2628], ["H", 0.5, 0.8333, 0.2628], ["H", 0.6667, 0.6667, 0.2628], ["H", 0.6667, 0.1667, 0.2628], ["H", 0.8333, 0.5, 0.2628], ["H", 0.0, 0.8333, 0.2628], ["H", 1.0, 0.3333, 0.2628], ["O", 0.1369, 0.823, 0.6527], ["Ti", 0.4926, 0.8267, 0.668], ["O", 0.2169, 0.2363, 0.8566], ["O", 0.653, 0.3579, 0.803], ["O", 0.2349, 0.5617, 0.7964], ["O", 0.5343, 0.6734, 0.916], ["O", 0.9227, 0.1483, 0.8574], ["O", 0.4125, 0.7468, 0.7054], ["O", 0.652, 0.5651, 0.8246], ["O", 0.1367, 0.1181, 0.6983], ["O", 0.9842, 0.3019, 0.7568], ["O", 0.3386, 0.9618, 0.9139], ["O", 0.3641, 0.3656, 0.699], ["Ti", 0.3646, 0.5614, 0.9316], ["O", 0.9231, 0.4968, 0.8042], ["Ti", 0.0553, 0.1317, 0.8374], ["O", 0.2918, 0.8792, 0.7289], ["O", 0.5248, 0.0008, 0.6513], ["Ti", 0.4299, 0.4782, 0.7317], ["O", 0.875, 0.003, 0.8084], ["O", 0.293, 0.6527, 0.9109], ["Ti", 0.1844, 0.1912, 0.9428], ["O", 0.2807, 0.3387, 0.7588], ["O", 0.7147, 0.8562, 0.9597], ["Ti", 0.1058, 0.9689, 0.6729], ["Ti", 0.6841, 0.2381, 0.7808], ["Ti", 0.7977, 0.5132, 0.829], ["O", 0.2038, 0.1039, 0.9068], ["O", 0.8447, 0.6407, 0.6511], ["O", 0.7116, 0.832, 0.8557], ["O", 0.511, 0.1616, 0.7023], ["Ti", 0.1716, 0.4179, 0.7705], ["Ti", 0.2831, 0.7829, 0.9342], ["O", 0.5598, 0.4289, 0.7536], ["Be", 0.2308, 0.252, 0.6771], ["O", 0.1371, 0.7693, 0.9611], ["O", 0.0974, 0.5835, 0.7496], ["Ti", 0.0817, 0.861, 0.8306], ["O", 0.27, 0.1063, 0.7474], ["Ti", 0.9776, 0.6671, 0.6747], ["O", 0.4374, 0.6235, 0.8409], ["Ti", 0.8535, 0.8525, 0.8864], ["O", 0.9879, 0.9763, 0.6492], ["Ti", 0.5304, 0.4359, 0.7939], ["O", 0.7407, 0.4081, 0.8617], ["O", 0.0849, 0.4249, 0.7013], ["Ti", 0.4019, 0.0636, 0.7347], ["Ti", 0.8264, 0.3075, 0.9382], ["O", 0.5107, 0.5719, 0.9626], ["Ti", 0.2157, 0.1724, 0.7834], ["O", 0.1255, 0.794, 0.797], ["Ti", 0.1636, 0.9131, 0.8969], ["O", 0.2061, 0.8977, 0.8592], ["O", 0.5016, 0.2694, 0.9058], ["Ti", 0.949, 0.4005, 0.7257], ["O", 0.5217, 0.1053, 0.7651], ["O", 0.6411, 0.4755, 0.7011], ["O", 0.8051, 0.4802, 0.9186], ["O", 0.642, 0.2717, 0.9593], ["Be", 0.8413, 0.0057, 0.9463], ["O", 0.6599, 0.1422, 0.9151], ["O", 0.1319, 0.0339, 0.8119], ["O", 0.9051, 0.5389, 0.7082], ["Ti", 0.5934, 0.8394, 0.7321], ["Ti", 0.6633, 0.4449, 0.8924], ["O", 0.3807, 0.2773, 0.8039], ["Ti", 0.0098, 0.6363, 0.7781], ["O", 0.304, 0.1745, 0.6558], ["O", 0.8284, 0.9892, 0.9093], ["O", 0.5537, 0.8654, 0.8125], ["O", 0.8206, 0.1826, 0.6509], ["O", 0.0055, 0.05, 0.9584], ["Ti", 0.9884, 0.3355, 0.6682], ["O", 0.7628, 0.1478, 0.7975], ["O", 0.3312, 0.6736, 0.9616], ["Ti", 0.7472, 0.5025, 0.7338], ["O", 0.7698, 0.3565, 0.7486], ["Ti", 0.7109, 0.983, 0.8299], ["O", 0.7326, 0.6477, 0.8857], ["O", 0.913, 0.2961, 0.9062], ["O", 0.6648, 0.06, 0.86], ["O", 0.6251, 0.8056, 0.6512], ["Ti", 0.6512, 0.1391, 0.6798], ["Be", 0.6138, 0.7101, 0.9457], ["Ti", 0.9568, 0.6473, 0.9371], ["O", 0.9967, 0.9486, 0.86], ["O", 0.8293, 0.2659, 0.6988], ["O", 0.6231, 0.9796, 0.6999], ["O", 0.3136, 0.1634, 0.9607], ["Ti", 0.2973, 0.7133, 0.7358], ["O", 0.3365, 0.7068, 0.6494], ["Ti", 0.5163, 0.3498, 0.6754], ["O", 0.1365, 0.3044, 0.6548], ["Ti", 0.5922, 0.6327, 0.8563], ["O", 0.9234, 0.6936, 0.8379], ["O", 0.8613, 0.639, 0.7601], ["O", 0.4885, 0.5777, 0.785], ["Ti", 0.8003, 0.1243, 0.8883], ["O", 0.0394, 0.0804, 0.7561], ["O", 0.449, 0.7909, 0.76], ["O", 0.9667, 0.825, 0.9119], ["Ti", 0.4254, 0.677, 0.8038], ["O", 0.2929, 0.3679, 0.9142], ["O", 0.7525, 0.9679, 0.7514], ["Ti", 0.8961, 0.0949, 0.7738], ["O", 0.8495, 0.6744, 0.9612], ["O", 0.514, 0.4644, 0.6497], ["Be", 0.1376, 0.0966, 0.7308], ["O", 0.1964, 0.3464, 0.9617], ["O", 0.1083, 0.2514, 0.8008], ["Ti", 0.5095, 0.1277, 0.9328], ["O", 0.9574, 0.4786, 0.9588], ["O", 0.8339, 0.1589, 0.9589], ["O", 0.4565, 0.9745, 0.9592], ["O", 0.2931, 0.5332, 0.7387], ["O", 0.1182, 0.7302, 0.9099], ["O", 0.0047, 0.8196, 0.6965], ["O", 0.6266, 0.2858, 0.6537], ["Ti", 0.34, 0.2831, 0.8871], ["O", 0.9997, 0.495, 0.6521], ["O", 0.4994, 0.4462, 0.8728], ["O", 0.578, 0.6704, 0.7274]]}, "structure_after_r2scan": {"lattice_angstrom": [[9.567, 5.524, 0.0], [-9.567, 5.524, 0.0], [0.0, 0.0, 45.842]], "sites_fractional": [["Ga", 0.9989, 0.5003, 0.6108], ["Ga", 0.1658, 0.8324, 0.6121], ["Ga", 0.9976, 0.9975, 0.6099], ["Ga", 0.1669, 0.3297, 0.6136], ["Ga", 0.3331, 0.6692, 0.6113], ["Ga", 0.3314, 0.1692, 0.6147], ["Ga", 0.5028, 0.4984, 0.6113], ["Ga", 0.6644, 0.8306, 0.6118], ["Ga", 0.5023, 0.0015, 0.6111], ["Ga", 0.6634, 0.3287, 0.6132], ["Ga", 0.8337, 0.6651, 0.6116], ["Ga", 0.8304, 0.1653, 0.6112], ["N", 0.1651, 0.6668, 0.5976], ["N", 0.3332, 0.0021, 0.5998], ["N", 0.1664, 0.1663, 0.5981], ["N", 0.3332, 0.4991, 0.5996], ["N", 0.5006, 0.8347, 0.5968], ["N", 0.4978, 0.3285, 0.5979], ["N", 0.6683, 0.6663, 0.598], ["N", 0.8307, 0.9987, 0.5981], ["N", 0.6666, 0.1671, 0.5972], ["N", 0.8295, 0.4953, 0.5983], ["N", 0.9993, 0.8311, 0.5972], ["N", 0.002, 0.3329, 0.5985], ["Ga", 0.1666, 0.6671, 0.5553], ["Ga", 0.3334, 0.001, 0.5563], ["Ga", 0.1676, 0.1673, 0.5556], ["Ga", 0.3331, 0.4996, 0.5561], ["Ga", 0.5004, 0.8339, 0.555], ["Ga", 0.4996, 0.3318, 0.5557], ["Ga", 0.6672, 0.6669, 0.5554], ["Ga", 0.8325, 0.9997, 0.5554], ["Ga", 0.6666, 0.1672, 0.5552], ["Ga", 0.8321, 0.4988, 0.5556], ["Ga", 0.9999, 0.8326, 0.5551], ["Ga", 0.0008, 0.3333, 0.5557], ["N", 0.0, 0.5, 0.5414], ["N", 0.1667, 0.8333, 0.5414], ["N", 0.0, 0.0, 0.5414], ["N", 0.1667, 0.3333, 0.5414], ["N", 0.3333, 0.6667, 0.5414], ["N", 0.3333, 0.1667, 0.5414], ["N", 0.5, 0.5, 0.5414], ["N", 0.6667, 0.8333, 0.5414], ["N", 0.5, 0.0, 0.5414], ["N", 0.6667, 0.3333, 0.5414], ["N", 0.8333, 0.6667, 0.5414], ["N", 0.8333, 0.1667, 0.5414], ["Ga", 0.0, 0.5, 0.4987], ["Ga", 0.1667, 0.8333, 0.4987], ["Ga", 0.0, 0.0, 0.4987], ["Ga", 0.1667, 0.3333, 0.4987], ["Ga", 0.3333, 0.6667, 0.4987], ["Ga", 0.3333, 0.1667, 0.4987], ["Ga", 0.5, 0.5, 0.4987], ["Ga", 0.6667, 0.8333, 0.4987], ["Ga", 0.5, 0.0, 0.4987], ["Ga", 0.6667, 0.3333, 0.4987], ["Ga", 0.8333, 0.6667, 0.4987], ["Ga", 0.8333, 0.1667, 0.4987], ["N", 0.1667, 0.6667, 0.4848], ["N", 0.3333, 1.0, 0.4848], ["N", 0.1667, 0.1667, 0.4848], ["N", 0.3333, 0.5, 0.4848], ["N", 0.5, 0.8333, 0.4848], ["N", 0.5, 0.3333, 0.4848], ["N", 0.6667, 0.6667, 0.4848], ["N", 0.8333, 1.0, 0.4848], ["N", 0.6667, 0.1667, 0.4848], ["N", 0.8333, 0.5, 0.4848], ["N", 0.0, 0.8333, 0.4848], ["N", 1.0, 0.3333, 0.4848], ["Ga", 0.1667, 0.6667, 0.4421], ["Ga", 0.3333, 1.0, 0.4421], ["Ga", 0.1667, 0.1667, 0.4421], ["Ga", 0.3333, 0.5, 0.4421], ["Ga", 0.5, 0.8333, 0.4421], ["Ga", 0.5, 0.3333, 0.4421], ["Ga", 0.6667, 0.6667, 0.4421], ["Ga", 0.8333, 1.0, 0.4421], ["Ga", 0.6667, 0.1667, 0.4421], ["Ga", 0.8333, 0.5, 0.4421], ["Ga", 0.0, 0.8333, 0.4421], ["Ga", 1.0, 0.3333, 0.4421], ["N", 0.0, 0.5, 0.4281], ["N", 0.1667, 0.8333, 0.4281], ["N", 0.0, 0.0, 0.4281], ["N", 0.1667, 0.3333, 0.4281], ["N", 0.3333, 0.6667, 0.4281], ["N", 0.3333, 0.1667, 0.4281], ["N", 0.5, 0.5, 0.4281], ["N", 0.6667, 0.8333, 0.4281], ["N", 0.5, 0.0, 0.4281], ["N", 0.6667, 0.3333, 0.4281], ["N", 0.8333, 0.6667, 0.4281], ["N", 0.8333, 0.1667, 0.4281], ["Ga", 0.0, 0.5, 0.3854], ["Ga", 0.1667, 0.8333, 0.3854], ["Ga", 0.0, 0.0, 0.3854], ["Ga", 0.1667, 0.3333, 0.3854], ["Ga", 0.3333, 0.6667, 0.3854], ["Ga", 0.3333, 0.1667, 0.3854], ["Ga", 0.5, 0.5, 0.3854], ["Ga", 0.6667, 0.8333, 0.3854], ["Ga", 0.5, 0.0, 0.3854], ["Ga", 0.6667, 0.3333, 0.3854], ["Ga", 0.8333, 0.6667, 0.3854], ["Ga", 0.8333, 0.1667, 0.3854], ["N", 0.1667, 0.6667, 0.3715], ["N", 0.3333, 1.0, 0.3715], ["N", 0.1667, 0.1667, 0.3715], ["N", 0.3333, 0.5, 0.3715], ["N", 0.5, 0.8333, 0.3715], ["N", 0.5, 0.3333, 0.3715], ["N", 0.6667, 0.6667, 0.3715], ["N", 0.8333, 1.0, 0.3715], ["N", 0.6667, 0.1667, 0.3715], ["N", 0.8333, 0.5, 0.3715], ["N", 0.0, 0.8333, 0.3715], ["N", 1.0, 0.3333, 0.3715], ["H", 0.3333, 1.0, 0.3492], ["H", 0.1667, 0.1667, 0.3492], ["H", 0.3333, 0.5, 0.3492], ["H", 0.5, 0.8333, 0.3492], ["H", 0.6667, 0.6667, 0.3492], ["H", 0.6667, 0.1667, 0.3492], ["H", 0.8333, 0.5, 0.3492], ["H", 0.0, 0.8333, 0.3492], ["H", 1.0, 0.3333, 0.3492], ["Ga", 0.999, 0.4986, 0.0002], ["Ga", 0.1636, 0.8297, 0.0001], ["Ga", 0.0004, 0.0032, 0.0006], ["Ga", 0.1689, 0.3348, 0.0006], ["Ga", 0.3337, 0.6678, 0.9998], ["Ga", 0.3341, 0.1669, 0.0014], ["Ga", 0.5018, 0.5122, 0.9989], ["Ga", 0.6737, 0.8389, 0.0003], ["Ga", 0.4976, 0.9976, 0.9985], ["Ga", 0.6654, 0.3313, 0.9992], ["Ga", 0.8345, 0.6697, 0.0012], ["Ga", 0.8347, 0.1668, 0.0004], ["N", 0.1653, 0.6644, 0.0142], ["N", 0.3321, 0.9976, 0.0138], ["N", 0.168, 0.1675, 0.0149], ["N", 0.3332, 0.5025, 0.0142], ["N", 0.5029, 0.8348, 0.0131], ["N", 0.502, 0.3401, 0.0121], ["N", 0.6702, 0.6711, 0.0148], ["N", 0.8367, 0.0043, 0.0151], ["N", 0.6648, 0.1641, 0.0135], ["N", 0.8311, 0.4991, 0.0136], ["N", 0.0021, 0.8374, 0.0141], ["N", 0.0012, 0.3333, 0.0141], ["Ga", 0.1665, 0.6661, 0.0566], ["Ga", 0.3332, 0.9992, 0.0564], ["Ga", 0.1665, 0.1667, 0.0569], ["Ga", 0.3334, 0.5005, 0.0565], ["Ga", 0.5006, 0.8338, 0.056], ["Ga", 0.5009, 0.3352, 0.0558], ["Ga", 0.667, 0.6672, 0.0568], ["Ga", 0.8338, 0.0006, 0.0571], ["Ga", 0.6661, 0.1658, 0.0562], ["Ga", 0.8329, 0.4996, 0.0564], ["Ga", 0.0006, 0.8343, 0.0567], ["Ga", 0.0004, 0.3333, 0.0565], ["N", 0.0, 0.5, 0.0706], ["N", 0.1667, 0.8333, 0.0706], ["N", 0.0, 0.0, 0.0706], ["N", 0.1667, 0.3333, 0.0706], ["N", 0.3333, 0.6667, 0.0706], ["N", 0.3333, 0.1667, 0.0706], ["N", 0.5, 0.5, 0.0706], ["N", 0.6667, 0.8333, 0.0706], ["N", 0.5, 0.0, 0.0706], ["N", 0.6667, 0.3333, 0.0706], ["N", 0.8333, 0.6667, 0.0706], ["N", 0.8333, 0.1667, 0.0706], ["Ga", 0.0, 0.5, 0.1133], ["Ga", 0.1667, 0.8333, 0.1133], ["Ga", 0.0, 0.0, 0.1133], ["Ga", 0.1667, 0.3333, 0.1133], ["Ga", 0.3333, 0.6667, 0.1133], ["Ga", 0.3333, 0.1667, 0.1133], ["Ga", 0.5, 0.5, 0.1133], ["Ga", 0.6667, 0.8333, 0.1133], ["Ga", 0.5, 0.0, 0.1133], ["Ga", 0.6667, 0.3333, 0.1133], ["Ga", 0.8333, 0.6667, 0.1133], ["Ga", 0.8333, 0.1667, 0.1133], ["N", 0.1667, 0.6667, 0.1273], ["N", 0.3333, 1.0, 0.1273], ["N", 0.1667, 0.1667, 0.1273], ["N", 0.3333, 0.5, 0.1273], ["N", 0.5, 0.8333, 0.1273], ["N", 0.5, 0.3333, 0.1273], ["N", 0.6667, 0.6667, 0.1273], ["N", 0.8333, 1.0, 0.1273], ["N", 0.6667, 0.1667, 0.1273], ["N", 0.8333, 0.5, 0.1273], ["N", 0.0, 0.8333, 0.1273], ["N", 1.0, 0.3333, 0.1273], ["Ga", 0.1667, 0.6667, 0.17], ["Ga", 0.3333, 1.0, 0.17], ["Ga", 0.1667, 0.1667, 0.17], ["Ga", 0.3333, 0.5, 0.17], ["Ga", 0.5, 0.8333, 0.17], ["Ga", 0.5, 0.3333, 0.17], ["Ga", 0.6667, 0.6667, 0.17], ["Ga", 0.8333, 1.0, 0.17], ["Ga", 0.6667, 0.1667, 0.17], ["Ga", 0.8333, 0.5, 0.17], ["Ga", 0.0, 0.8333, 0.17], ["Ga", 1.0, 0.3333, 0.17], ["N", 0.0, 0.5, 0.1839], ["N", 0.1667, 0.8333, 0.1839], ["N", 0.0, 0.0, 0.1839], ["N", 0.1667, 0.3333, 0.1839], ["N", 0.3333, 0.6667, 0.1839], ["N", 0.3333, 0.1667, 0.1839], ["N", 0.5, 0.5, 0.1839], ["N", 0.6667, 0.8333, 0.1839], ["N", 0.5, 0.0, 0.1839], ["N", 0.6667, 0.3333, 0.1839], ["N", 0.8333, 0.6667, 0.1839], ["N", 0.8333, 0.1667, 0.1839], ["Ga", 0.0, 0.5, 0.2266], ["Ga", 0.1667, 0.8333, 0.2266], ["Ga", 0.0, 0.0, 0.2266], ["Ga", 0.1667, 0.3333, 0.2266], ["Ga", 0.3333, 0.6667, 0.2266], ["Ga", 0.3333, 0.1667, 0.2266], ["Ga", 0.5, 0.5, 0.2266], ["Ga", 0.6667, 0.8333, 0.2266], ["Ga", 0.5, 0.0, 0.2266], ["Ga", 0.6667, 0.3333, 0.2266], ["Ga", 0.8333, 0.6667, 0.2266], ["Ga", 0.8333, 0.1667, 0.2266], ["N", 0.1667, 0.6667, 0.2406], ["N", 0.3333, 1.0, 0.2406], ["N", 0.1667, 0.1667, 0.2406], ["N", 0.3333, 0.5, 0.2406], ["N", 0.5, 0.8333, 0.2406], ["N", 0.5, 0.3333, 0.2406], ["N", 0.6667, 0.6667, 0.2406], ["N", 0.8333, 1.0, 0.2406], ["N", 0.6667, 0.1667, 0.2406], ["N", 0.8333, 0.5, 0.2406], ["N", 0.0, 0.8333, 0.2406], ["N", 1.0, 0.3333, 0.2406], ["H", 0.3333, 1.0, 0.2628], ["H", 0.1667, 0.1667, 0.2628], ["H", 0.3333, 0.5, 0.2628], ["H", 0.5, 0.8333, 0.2628], ["H", 0.6667, 0.6667, 0.2628], ["H", 0.6667, 0.1667, 0.2628], ["H", 0.8333, 0.5, 0.2628], ["H", 0.0, 0.8333, 0.2628], ["H", 1.0, 0.3333, 0.2628], ["O", 0.1488, 0.8346, 0.6526], ["Ti", 0.5035, 0.836, 0.6679], ["O", 0.2401, 0.2657, 0.8569], ["O", 0.6793, 0.3794, 0.8032], ["O", 0.2613, 0.5877, 0.7952], ["O", 0.5763, 0.7033, 0.9154], ["O", 0.9395, 0.1559, 0.858], ["O", 0.4339, 0.7598, 0.7055], ["O", 0.6813, 0.5885, 0.8236], ["O", 0.1525, 0.129, 0.6989], ["O", 0.0126, 0.3242, 0.7565], ["O", 0.3515, 0.9985, 0.9132], ["O", 0.3801, 0.3742, 0.699], ["Ti", 0.4011, 0.61, 0.9283], ["O", 0.9495, 0.5178, 0.8037], ["Ti", 0.0808, 0.1531, 0.8382], ["O", 0.3196, 0.8976, 0.7289], ["O", 0.5345, 0.0098, 0.6515], ["Ti", 0.451, 0.4925, 0.7311], ["O", 0.9035, 0.0266, 0.8081], ["O", 0.3558, 0.7291, 0.9085], ["Ti", 0.1789, 0.1729, 0.9451], ["O", 0.3097, 0.3577, 0.7591], ["O", 0.7228, 0.8661, 0.961], ["Ti", 0.1196, 0.9824, 0.6726], ["Ti", 0.7101, 0.2607, 0.7809], ["Ti", 0.8252, 0.5342, 0.829], ["O", 0.2191, 0.1398, 0.907], ["O", 0.8564, 0.6527, 0.6512], ["O", 0.7402, 0.8588, 0.8555], ["O", 0.5319, 0.1788, 0.7024], ["Ti", 0.1984, 0.4357, 0.7715], ["Ti", 0.3043, 0.8172, 0.9342], ["O", 0.5833, 0.4482, 0.7536], ["Be", 0.2444, 0.2599, 0.6771], ["O", 0.1397, 0.787, 0.9604], ["O", 0.1188, 0.6063, 0.7484], ["Ti", 0.1107, 0.8813, 0.8294], ["O", 0.2945, 0.1228, 0.7478], ["Ti", 0.9914, 0.6821, 0.6745], ["O", 0.4661, 0.6503, 0.8411], ["Ti", 0.8698, 0.8791, 0.8853], ["O", 0.9985, 0.9873, 0.6497], ["Ti", 0.5552, 0.4562, 0.7937], ["O", 0.7669, 0.432, 0.8621], ["O", 0.1056, 0.4436, 0.7003], ["Ti", 0.4277, 0.0817, 0.7349], ["Ti", 0.8378, 0.3135, 0.9404], ["O", 0.5179, 0.5881, 0.962], ["Ti", 0.2433, 0.1928, 0.7837], ["O", 0.1534, 0.8167, 0.7957], ["Ti", 0.1801, 0.9393, 0.8945], ["O", 0.2344, 0.918, 0.8579], ["O", 0.5222, 0.3024, 0.9078], ["Ti", 0.9727, 0.419, 0.7254], ["O", 0.5488, 0.1265, 0.7652], ["O", 0.6581, 0.49, 0.701], ["O", 0.8322, 0.5195, 0.9183], ["O", 0.658, 0.2863, 0.9592], ["Be", 0.8454, 0.0111, 0.9473], ["O", 0.6635, 0.1492, 0.9142], ["O", 0.1577, 0.0565, 0.8128], ["O", 0.9235, 0.5542, 0.7079], ["Ti", 0.6178, 0.8554, 0.7318], ["Ti", 0.6888, 0.4699, 0.8928], ["O", 0.4075, 0.2961, 0.8044], ["Ti", 0.0329, 0.6573, 0.7774], ["O", 0.3095, 0.1776, 0.6555], ["O", 0.8414, 0.0059, 0.9101], ["O", 0.5868, 0.8891, 0.8115], ["O", 0.8299, 0.1909, 0.6511], ["O", 0.0031, 0.0382, 0.96], ["Ti", 0.0009, 0.3464, 0.6683], ["O", 0.793, 0.1727, 0.7974], ["O", 0.3289, 0.6835, 0.9598], ["Ti", 0.7699, 0.5225, 0.7336], ["O", 0.7948, 0.3782, 0.7488], ["Ti", 0.7411, 0.0152, 0.8289], ["O", 0.7632, 0.6765, 0.8843], ["O", 0.9197, 0.3088, 0.9059], ["O", 0.6868, 0.088, 0.8582], ["O", 0.6367, 0.8156, 0.6514], ["Ti", 0.6692, 0.1508, 0.6793], ["Be", 0.6391, 0.7212, 0.9466], ["Ti", 0.9717, 0.6977, 0.9346], ["O", 0.0308, 0.9707, 0.8623], ["O", 0.8491, 0.2812, 0.6992], ["O", 0.6425, 0.995, 0.6998], ["O", 0.3188, 0.1557, 0.9612], ["Ti", 0.3207, 0.7297, 0.7363], ["O", 0.3466, 0.714, 0.6498], ["Ti", 0.5343, 0.363, 0.6758], ["O", 0.1467, 0.3116, 0.655], ["Ti", 0.6216, 0.6552, 0.8552], ["O", 0.9492, 0.7173, 0.8368], ["O", 0.8822, 0.6583, 0.7601], ["O", 0.5103, 0.5961, 0.7857], ["Ti", 0.8126, 0.1407, 0.8885], ["O", 0.0667, 0.1016, 0.7566], ["O", 0.4752, 0.8088, 0.7599], ["O", 0.9867, 0.8549, 0.9136], ["Ti", 0.4522, 0.7011, 0.8041], ["O", 0.3233, 0.4308, 0.9102], ["O", 0.7763, 0.9876, 0.7513], ["Ti", 0.921, 0.1144, 0.7734], ["O", 0.8518, 0.6896, 0.9614], ["O", 0.5252, 0.4727, 0.6496], ["Be", 0.1621, 0.1126, 0.7314], ["O", 0.192, 0.3274, 0.9609], ["O", 0.1377, 0.2744, 0.801], ["Ti", 0.5209, 0.1477, 0.9319], ["O", 0.9635, 0.4631, 0.9607], ["O", 0.8392, 0.1595, 0.9593], ["O", 0.4623, 0.9849, 0.9583], ["O", 0.3156, 0.5485, 0.7388], ["O", 0.1425, 0.7628, 0.9082], ["O", 0.0187, 0.832, 0.6966], ["O", 0.6392, 0.296, 0.6536], ["Ti", 0.3612, 0.3232, 0.8886], ["O", 0.0084, 0.5015, 0.6517], ["O", 0.5289, 0.4729, 0.8721], ["O", 0.6018, 0.6864, 0.7276]]}, "definitions": "The barrier for holes is the channel's valence edge less the insulator's, and that for electrons is the insulator's conduction edge less the channel's. By our own rule, the glass's valence edge passes over one filled level for every 20 anions, which in oxides usually puts it 0.2 to 0.7 eV under the highest, and with nitrogen can put it further. Its conduction edge passes over up to as many empty levels that are spread over fewer than ten atoms.", "run_times": ["r²SCAN and HSE06 on the channel's crystal (4 atoms): 11 s on 16 vCPUs (Intel Xeon).", "melt, quench and vibrations of the glass with PET-MAD, 6 runs (107 atoms): 1,165 to 1,491 s each on 4 vCPUs (Intel Xeon).", "r²SCAN relaxation of the glass in the DFT code, 6 runs (107 atoms): 322 to 724 s each on 16 vCPUs (Intel Xeon).", "levels of the glass in the DFT code, once with HSE06 and twice with dielectric-dependent PBE0, 6 runs (107 atoms): 495 to 967 s each on 16 vCPUs (Intel Xeon).", "melt and quench of the insulator on the channel with PET-MAD, 10 runs (290 atoms): 1,353 to 1,752 s each on 16 vCPUs (AMD EPYC).", "r²SCAN relaxation of the stack in the DFT code, 10 runs (380 atoms): 423 to 1,025 s each on 16 vCPUs (Intel Xeon)."]}